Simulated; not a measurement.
{"formula": "C13H14AgF3N2O5S", "space_group": "P-1", "property": "electric field gradients and quadrupole couplings", "method": {"name": "r²SCAN+rVV10", "program": "dft", "known_error": "In our tests on 74 crystals, 83 quadrupole couplings of various elements lay typically 10% from the measured ones, and within 25% four times in five, though small ones can be far off."}, "notes": ["The gradients are for atoms at rest. Vzz is the tensor's principal value of largest size. A coupling is the size of eQVzz/h, for the isotope's tabulated quadrupole moment Q (Stone, IAEA, INDC(NDS)-0833, 2021). A site's number counts its element's sites in the structure's order.", "Our tests had no ²H, and no ¹⁴N in a molecule. Where water or a CH₃, NH₃ or NH₄ group turns, a measured coupling is an average, and can be far smaller.", "The remaining notes are on the crystal's structure and ground state.", "r²SCAN+rVV10 puts Cu's and Ag's filled d levels too high, so such a compound's gap is typically 0.6 to 1.1 eV too narrow, and can close."], "caution": "Some of these results are doubtful; see the notes after them.", "values": {"sites": {"Ag": {"Vzz_1e21_V_per_m2": -22.0, "asymmetry": 0.38}, "C1": {"Vzz_1e21_V_per_m2": 2.56, "asymmetry": 0.04}, "C2": {"Vzz_1e21_V_per_m2": -3.01, "asymmetry": 0.99}, "C3": {"Vzz_1e21_V_per_m2": -2.57, "asymmetry": 0.18}, "C4": {"Vzz_1e21_V_per_m2": 5.01, "asymmetry": 0.03}, "C5": {"Vzz_1e21_V_per_m2": 3.91, "asymmetry": 0.07}, "C6": {"Vzz_1e21_V_per_m2": 2.13, "asymmetry": 0.52}, "C7": {"Vzz_1e21_V_per_m2": 4.96, "asymmetry": 0.12}, "C8": {"Vzz_1e21_V_per_m2": -2.55, "asymmetry": 0.24}, "C9": {"Vzz_1e21_V_per_m2": 2.52, "asymmetry": 0.05}, "C10": {"Vzz_1e21_V_per_m2": 3.91, "asymmetry": 0.1}, "C11": {"Vzz_1e21_V_per_m2": -4.22, "asymmetry": 0.02}, "C12": {"Vzz_1e21_V_per_m2": 1.87, "asymmetry": 0.49}, "C13": {"Vzz_1e21_V_per_m2": -3.2, "asymmetry": 0.96}, "O1": {"Vzz_1e21_V_per_m2": 16.8, "asymmetry": 0.64, "isotope": "17O", "quadrupole_coupling_size_MHz": 10.4, "highest_NQR_line_MHz": 2.92}, "O2": {"Vzz_1e21_V_per_m2": 11.7, "asymmetry": 0.36, "isotope": "17O", "quadrupole_coupling_size_MHz": 7.22, "highest_NQR_line_MHz": 2.11}, "O3": {"Vzz_1e21_V_per_m2": 16.7, "asymmetry": 0.65, "isotope": "17O", "quadrupole_coupling_size_MHz": 10.3, "highest_NQR_line_MHz": 2.89}, "O4": {"Vzz_1e21_V_per_m2": 12.0, "asymmetry": 0.31, "isotope": "17O", "quadrupole_coupling_size_MHz": 7.45, "highest_NQR_line_MHz": 2.19}, "O5": {"Vzz_1e21_V_per_m2": 11.6, "asymmetry": 0.36, "isotope": "17O", "quadrupole_coupling_size_MHz": 7.19, "highest_NQR_line_MHz": 2.11}, "N1": {"Vzz_1e21_V_per_m2": -5.21, "asymmetry": 0.27, "Vzz_axis": "at 57° to its shortest bond (to C)", "isotope": "14N", "quadrupole_coupling_size_MHz": 2.57, "highest_NQR_line_MHz": 2.11}, "N2": {"Vzz_1e21_V_per_m2": -4.81, "asymmetry": 0.38, "Vzz_axis": "at 57° to its shortest bond (to C)", "isotope": "14N", "quadrupole_coupling_size_MHz": 2.38, "highest_NQR_line_MHz": 2.01}, "H1": {"Vzz_1e21_V_per_m2": 2.85, "asymmetry": 0.06, "isotope": "2H", "quadrupole_coupling_size_MHz": 0.197, "highest_NQR_line_MHz": 0.151}, "H2": {"Vzz_1e21_V_per_m2": 2.61, "asymmetry": 0.1, "isotope": "2H", "quadrupole_coupling_size_MHz": 0.18, "highest_NQR_line_MHz": 0.139}, "H3": {"Vzz_1e21_V_per_m2": 2.77, "asymmetry": 0.09, "isotope": "2H", "quadrupole_coupling_size_MHz": 0.191, "highest_NQR_line_MHz": 0.148}, "H4": {"Vzz_1e21_V_per_m2": 2.78, "asymmetry": 0.07, "isotope": "2H", "quadrupole_coupling_size_MHz": 0.192, "highest_NQR_line_MHz": 0.147}, "H5": {"Vzz_1e21_V_per_m2": 2.78, "asymmetry": 0.1, "isotope": "2H", "quadrupole_coupling_size_MHz": 0.192, "highest_NQR_line_MHz": 0.149}, "H6": {"Vzz_1e21_V_per_m2": 2.73, "asymmetry": 0.09, "isotope": "2H", "quadrupole_coupling_size_MHz": 0.189, "highest_NQR_line_MHz": 0.146}, "H7": {"Vzz_1e21_V_per_m2": 2.89, "asymmetry": 0.03, "isotope": "2H", "quadrupole_coupling_size_MHz": 0.2, "highest_NQR_line_MHz": 0.151}, "H8": {"Vzz_1e21_V_per_m2": 2.8, "asymmetry": 0.1, "isotope": "2H", "quadrupole_coupling_size_MHz": 0.193, "highest_NQR_line_MHz": 0.15}, "H9": {"Vzz_1e21_V_per_m2": 2.66, "asymmetry": 0.1, "isotope": "2H", "quadrupole_coupling_size_MHz": 0.184, "highest_NQR_line_MHz": 0.142}, "H10": {"Vzz_1e21_V_per_m2": 2.67, "asymmetry": 0.09, "isotope": "2H", "quadrupole_coupling_size_MHz": 0.184, "highest_NQR_line_MHz": 0.142}, "H11": {"Vzz_1e21_V_per_m2": 2.92, "asymmetry": 0.07, "isotope": "2H", "quadrupole_coupling_size_MHz": 0.202, "highest_NQR_line_MHz": 0.155}, "H12": {"Vzz_1e21_V_per_m2": 2.86, "asymmetry": 0.03, "isotope": "2H", "quadrupole_coupling_size_MHz": 0.198, "highest_NQR_line_MHz": 0.15}, "H13": {"Vzz_1e21_V_per_m2": 2.95, "asymmetry": 0.09, "isotope": "2H", "quadrupole_coupling_size_MHz": 0.204, "highest_NQR_line_MHz": 0.157}, "H14": {"Vzz_1e21_V_per_m2": 2.69, "asymmetry": 0.07, "isotope": "2H", "quadrupole_coupling_size_MHz": 0.186, "highest_NQR_line_MHz": 0.143}, "S": {"Vzz_1e21_V_per_m2": 3.21, "asymmetry": 0.14, "isotope": "33S", "quadrupole_coupling_size_MHz": 5.38, "highest_NQR_line_MHz": 2.7}, "F1": {"Vzz_1e21_V_per_m2": 27.1, "asymmetry": 0.02}, "F2": {"Vzz_1e21_V_per_m2": 27.3, "asymmetry": 0.01}, "F3": {"Vzz_1e21_V_per_m2": 27.2, "asymmetry": 0.02}}}, "structure": {"cell": {"a": 7.048, "b": 10.819, "c": 11.719, "alpha": 70.52, "beta": 75.88, "gamma": 72.03}, "sites": [["Ag", "2i", 0.1761, 0.0204, 0.4018], ["C", "2i", 0.037, 0.7322, 0.9491], ["C", "2i", 0.0474, 0.1629, 0.1441], ["C", "2i", 0.0478, 0.7012, 0.7252], ["C", "2i", 0.113, 0.5749, 0.5821], ["C", "2i", 0.1342, 0.608, 0.9259], ["C", "2i", 0.1397, 0.5902, 0.8133], ["C", "2i", 0.2499, 0.1036, 0.722], ["C", "2i", 0.3571, 0.9213, 0.6331], ["C", "2i", 0.4289, 0.333, 0.3807], ["C", "2i", 0.4279, 0.2922, 0.2803], ["C", "2i", 0.4386, 0.7945, 0.0769], ["C", "2i", 0.4667, 0.8368, 0.727], ["C", "2i", 0.4599, 0.7571, 0.5302], ["O", "2i", 0.0383, 0.7009, 0.6127], ["O", "2i", 0.1929, 0.6515, 0.2251], ["O", "2i", 0.2453, 0.047, 0.6286], ["O", "2i", 0.2224, 0.8466, 0.2755], ["O", "2i", 0.4996, 0.6421, 0.2946], ["N", "2i", 0.0413, 0.1777, 0.2543], ["N", "2i", 0.3535, 0.8815, 0.5373], ["H", "2i", 0.029, 0.7469, 0.0373], ["H", "2i", 0.0318, 0.5008, 0.6448], ["H", "2i", 0.0835, 0.5991, 0.4892], ["H", "2i", 0.1224, 0.0627, 0.1338], ["H", "2i", 0.1592, 0.2071, 0.6979], ["H", "2i", 0.183, 0.0484, 0.8114], ["H", "2i", 0.2059, 0.5245, 0.996], ["H", "2i", 0.2173, 0.495, 0.7929], ["H", "2i", 0.2746, 0.5357, 0.585], ["H", "2i", 0.405, 0.1018, 0.7239], ["H", "2i", 0.35, 0.4338, 0.3874], ["H", "2i", 0.3453, 0.3615, 0.2075], ["H", "2i", 0.4645, 0.8704, 0.8044], ["H", "2i", 0.4522, 0.7305, 0.4504], ["S", "2i", 0.3249, 0.725, 0.2365], ["F", "2i", 0.2971, 0.8854, 0.0118], ["F", "2i", 0.4226, 0.1426, 0.9269], ["F", "2i", 0.4715, 0.303, 0.9796]], "relaxed_in": "r²SCAN+rVV10", "starting_structure": "a measured one from the Crystallography Open Database"}, "ground_state": {"method": "r²SCAN+rVV10", "program": "dft", "energy_above_hull_meV_per_atom": 297, "magnetic_order": "none"}, "notes_on_the_results": {"notes": ["By Löwdin's projections, N1's p orbital along the axis of Vzz holds 1.53 electrons, and the two across it 1.22 each on average; N2's p orbital along the axis of Vzz holds 1.53 electrons, and the two across it 1.23 each on average. These counts move charge from anions to cations, so they compare only between sites with like neighbours, and to about 0.03 electron. In our tests such counts followed large changes of a gradient, but not always those of about 10%.", "Where the asymmetry is near 1, Vzz's sign and axis say little.", "The remaining notes are on the crystal's structure and ground state.", "Its volume ends 6% smaller than in the measured structure from which it began. The calculation leaves out thermal and zero-point expansion."]}, "run_times": {"this_property": ["r²SCAN+rVV10 single point with electric field gradients (78 atoms, 60 k-points): 53 s on 16 vCPUs (Intel Xeon).", "r²SCAN+rVV10 single point (78 atoms, 60 k-points): 53 s on 16 vCPUs (AMD EPYC).", "Together these used 28 vCPU-minutes."]}}